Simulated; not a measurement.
{"property": "core-level binding energies and their shifts (XPS)", "surface": "bare Cu(100)", "species": "AcOH (acetic acid), adsorbed whole. 1 of its O is bonded to 1 Cu of the surface.", "structure_from": "r²SCAN+rVV10 in our DFT code relaxed it, after a search with a learned potential. It's the lowest structure found in which the adsorbate stays whole, and its reactions, which may lead lower, weren't searched for. In that functional it lies at -0.78 eV from the clean slab and the free adsorbate.", "series": ["Core levels after adsorption of AcOH on bare Cu, changing the face"], "slab": "The slab was cut from the bulk crystal, with 4 atomic layers. The lowest 2 are held at the bulk's places. Here its cell has 64 Cu, 2 C, 2 O and 4 H in all, on 1.01 nm², which makes 0.99 of the added species per nm².", "definition": "A binding energy is the energy that takes one electron out of that atom's core shell, with the other electrons relaxed and the nuclei held, as in the main line of an X-ray photoelectron spectrum (XPS). It counts from the Fermi level. For a shift from a gas, the clean face's work function is added. A shift is this line less the other, so that a positive one is a higher binding energy. Its initial-state part is the change in the depth of the shell's Kohn–Sham level without a hole, and its final-state part is the rest, which is negative where the hole is better screened. Satellites, multiplets and vibrations are left out.", "method": "Plane-wave PAW DFT in VASP 6.6.1, in r²SCAN, RPBE and PBEsol, all on that one structure, with a cutoff of 450 eV, real-space projectors, Gaussian smearing of 0.15 eV, a shifted 4×4 mesh, and the Coulomb kernel cut off across the vacuum. The PAW files are Cu, C, O and H. Each energy is the difference of two self-consistent total energies, with and without the hole (ΔSCF). The hole is spherical and has no spin, and the rest of the core is frozen. The runs have no spin. The electron goes to the Fermi level. Our own classical correction, for a charge and its mirror image with the calculated dipole, takes out the repulsion of the hole's periodic images. Charges are Bader's, from critic2, and count the hole's own. They're only a rough guide to a shift, since a hole makes its atom's basin swell, and the border between two atoms of one element moves easily. So a species' gain of Bader electrons overstates what the hole draws from the slab, most of all where its atom is bonded to the surface. A bond here is a distance within about 0.4 Å of the sum of two covalent radii.", "scale": "The calculation gives only differences, so each functional is made to match one measured line of each element, which no shift depends on: O 1s at 539.9 eV in H2O gas (as given by Ozaki et al., 2016); C 1s at 290.84 eV in CH4 gas (as given by Wang and Chong, 2025); Cu 2p3/2 at 932.7 eV from the Fermi level in copper (as given by the X-Ray Data Booklet).", "known_errors": "Our lab check was on faces of metals, clean and with atoms or small molecules. r²SCAN missed 19 measured shifts of the substrate's own top atoms by 0.07 eV on average, or 20% of their mean size (RPBE by 0.06 eV and PBEsol by 0.06 eV), and by 0.1 at most, and had the right sign in 15 of the 15 of 0.2 eV or more. It missed 34 binding energies by 0.20 eV on average, or 0.05% (RPBE by 0.26 eV and PBEsol by 0.27 eV), and by 0.7 at most. In a change of those from one species or surface to another it missed by 0.29 eV, or 23% of the changes' mean size. That met our own marks. On the molecules by which we chose the PAW files, r²SCAN's shifts differed on average from those of all-electron PySCF, whose whole core relaxes, by 0.03 eV for O (2%; 8 molecules; 0.05 eV in the final-state part alone), 0.05 eV for C (1%; 10 molecules; 0.03 eV in the final-state part alone) and 0.09 eV for Cu (16%; 3 molecules; 0.10 eV in the final-state part alone). In tests on Al, Cu or Ru, a line moved by 0.02 eV on average and 0.07 at most with the holes twice as far apart, at the same coverage (6 holes, in PBEsol); by 0.01 eV on average and 0.02 at most with a finer k-mesh (6 holes, in PBEsol); by 0.04 eV on average and 0.14 at most with a cutoff of 600 eV and exact projectors (6 holes, in r²SCAN). At the top of a tall species the holes' distance moved one by 0.11 eV. No thicker slab of a metal was tested. No shift of a surface species from a free molecule was checked against measurements, and such a one also has the error of the face's vacuum level. The lines are for this coverage, and include the field of the species in the other cells. In three PBEsol tests outside metals, a quarter of the coverage moved a line by 0.14 to 0.37 eV, or 14 to 27% of the species' change to the vacuum level. A line also depends on its structure: bonds 0.02 Å shorter moved one molecule's Hf 4f by 0.22 eV.", "substrate": {"about": "Its own lines are of a hole in a supercell of 64 atoms of the bulk crystal, at the slab's calculated lattice. The scales' crystals have lattices of their own, so even a pure metal's line can differ a little from the one that sets its scale.", "binding_energy_eV": {"Cu 2p3/2": {"r²SCAN": 932.8, "RPBE": 932.81, "PBEsol": 932.81}}, "clean_face's_work_function_eV": {"r²SCAN": 4.59, "RPBE": 4.37, "PBEsol": 4.68}, "work_function_with_the_species_in_r²SCAN_eV": 3.68}, "lines": [{"line": "O 1s", "atom": "O1", "which_is": "O in AcOH, bonded to C, and to Cu of the surface", "atoms_like_it_with_itself": 1, "bond_lengths_ang": {"C": [1.23], "surface Cu": [2.06]}, "height_over_the_clean_face's_outermost_heavy_atom_ang": 2.1, "binding_energy_eV": {"r²SCAN": 532.36, "RPBE": 532.21, "PBEsol": 532.3}, "shifts": [{"from": "free AcOH's O bonded to C", "eV": {"r²SCAN": -1.24, "RPBE": -1.51, "PBEsol": -1.27}, "initial-state_part_in_r²SCAN_eV": 1.77, "final-state_part_in_r²SCAN_eV": -3.01}], "in_r²SCAN": {"bader_charge_without_and_with_the_hole_e": [-1.22, -0.75], "species'_gain_of_bader_electrons_with_the_hole": 0.62, "correction_for_the_hole's_images_already_included_eV": -0.01}}, {"line": "C 1s", "atom": "C2", "which_is": "C in AcOH, bonded to 2 O and C", "atoms_like_it_with_itself": 1, "bond_lengths_ang": {"O": [1.23, 1.32], "C": [1.49]}, "height_over_the_clean_face's_outermost_heavy_atom_ang": 3.1, "binding_energy_eV": {"r²SCAN": 287.85, "RPBE": 287.6, "PBEsol": 287.74}, "shifts": [{"from": "free AcOH's C bonded to 2 O and C", "eV": {"r²SCAN": -2.82, "RPBE": -2.99, "PBEsol": -2.74}, "initial-state_part_in_r²SCAN_eV": 1.42, "final-state_part_in_r²SCAN_eV": -4.24}], "in_r²SCAN": {"bader_charge_without_and_with_the_hole_e": [1.58, 0.35], "species'_gain_of_bader_electrons_with_the_hole": 0.96, "correction_for_the_hole's_images_already_included_eV": 0.0}}, {"line": "O 1s", "atom": "O3", "which_is": "O in AcOH, bonded to H and C", "atoms_like_it_with_itself": 1, "bond_lengths_ang": {"H": [0.99], "C": [1.32]}, "height_over_the_clean_face's_outermost_heavy_atom_ang": 3.0, "binding_energy_eV": {"r²SCAN": 533.68, "RPBE": 533.58, "PBEsol": 533.57}, "shifts": [{"from": "free AcOH's O bonded to H and C", "eV": {"r²SCAN": -1.87, "RPBE": -2.06, "PBEsol": -1.89}, "initial-state_part_in_r²SCAN_eV": 1.13, "final-state_part_in_r²SCAN_eV": -3.0}], "in_r²SCAN": {"bader_charge_without_and_with_the_hole_e": [-1.24, -0.82], "species'_gain_of_bader_electrons_with_the_hole": 0.64, "correction_for_the_hole's_images_already_included_eV": -0.04}}, {"line": "C 1s", "atom": "C4", "which_is": "C in AcOH, bonded to 3 H and C", "atoms_like_it_with_itself": 1, "bond_lengths_ang": {"H": [1.09, 1.09, 1.09], "C": [1.49]}, "height_over_the_clean_face's_outermost_heavy_atom_ang": 4.5, "doubt": "With a hole in every cell the work function is under 2 eV, so the species probably draws too many electrons. In one such test, putting the holes twice as far apart cut those by 30%, and the line by 0.11 eV. The hole draws much of an electron from the slab, although it lies over 4 Å above the surface. That state may be weak in a spectrum, whose main line would then lie higher.", "binding_energy_eV": {"r²SCAN": 286.36, "RPBE": 286.27, "PBEsol": 286.2}, "shifts": [{"from": "free AcOH's C bonded to 3 H and C", "eV": {"r²SCAN": -0.63, "RPBE": -0.85, "PBEsol": -0.68}, "initial-state_part_in_r²SCAN_eV": 1.01, "final-state_part_in_r²SCAN_eV": -1.64}], "in_r²SCAN": {"bader_charge_without_and_with_the_hole_e": [0.0, -1.1], "species'_gain_of_bader_electrons_with_the_hole": 0.57, "correction_for_the_hole's_images_already_included_eV": -0.2}}, {"line": "Cu 2p3/2", "atom": "Cu5", "which_is": "surface Cu bonded to 8 Cu, and to O of the species", "atoms_like_it_with_itself": 1, "bond_lengths_ang": {"Cu": "2.53 to 2.57", "species O": [2.06]}, "height_over_the_clean_face's_outermost_heavy_atom_ang": 0.1, "binding_energy_eV": {"r²SCAN": 932.38, "RPBE": 932.38, "PBEsol": 932.39}, "shifts": [{"from": "the substrate's own line", "eV": {"r²SCAN": -0.42, "RPBE": -0.43, "PBEsol": -0.42}, "initial-state_part_in_r²SCAN_eV": -0.54, "final-state_part_in_r²SCAN_eV": 0.12}], "in_r²SCAN": {"bader_charge_without_and_with_the_hole_e": [0.19, 0.67], "correction_for_the_hole's_images_already_included_eV": 0.0}}], "agreement_of_the_functionals": {"shifts_whose_sign_they_agree_on": 5, "shifts_whose_sign_they_disagree_on": 0, "their_mean_span": "0.19 eV, or 13% of the shifts' mean size"}, "clean_face's_top_atoms'_binding_energies_in_r²SCAN_eV": ["Cu bonded to 8 Cu, 0.0 Å deep: 932.43", "Cu bonded to 12 Cu, 1.7 Å deep: 932.76"], "structure": {"about": "In Å, with z along the outward normal. The atoms with lines are numbered, and the rest of the species and the slab's nearest atoms follow.", "cell_ang": [[10.07, 0.0, 0.0], [0.0, 10.07, 0.0], [0.0, 0.0, 21.0]], "atoms": ["O1 0.00 0.00 0.00", "C2 -0.57 0.53 0.95", "O3 -1.51 1.45 0.82", "C4 -0.28 0.17 2.36", "Cu5 -0.27 0.28 -2.02", "H -0.20 1.07 2.97", "H 0.62 -0.43 2.41", "H -1.12 -0.41 2.75", "H -1.67 1.63 -0.14", "Cu -1.50 1.50 -3.86", "Cu -0.26 2.81 -2.15", "Cu 0.99 1.51 -3.85", "Cu -1.50 -0.99 -3.85", "Cu -2.80 0.27 -2.15", "Cu 0.99 -0.99 -3.85", "Cu -2.77 2.77 -2.15", "Cu 2.30 0.26 -2.14", "Cu -0.26 -2.29 -2.14", "Cu 2.26 2.78 -2.15", "Cu -2.78 -2.26 -2.15", "Cu 2.27 -2.26 -2.15"]}, "run_times": ["the ground state of a slab in VASP, in PBEsol and then RPBE and then r²SCAN (72 atoms): 2,006 s on 16 vCPUs (Intel Xeon).", "a core hole of a slab in VASP, in PBEsol and then RPBE and then r²SCAN, 5 runs (72 atoms): 1,438 to 3,369 s each on 16 vCPUs (AMD EPYC, Intel Xeon)."]}